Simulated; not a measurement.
{"material": "amorphous Si₂Ta₂O₉ on Si", "family": "amorphous insulators on silicon, germanium and other cubic channels", "design": {"channel": "Si", "host": "Ta", "guest": "Si", "share": 0.5, "nitrogen": 0}, "what": "one periodic stack of amorphous Si₂Ta₂O₉ and Si(001), with two interfaces", "formula": "Ta18O97Si106", "method": "A stack is periodic, with two abrupt interfaces on Si(001), and has no native oxide, interlayer, hydrogen or fixed charge. The insulator has just enough extra anions to take the electrons of the faces' cut bonds. The insulator was melted and quenched between the faces by the learned potential PET-MAD, with every mass set to 25 u, under restraints that keep the channel whole, its back bonds free of anions, the anions apart and the film unpolarised. Then r²SCAN relaxed it for up to about eight steps at one k-point, with the channel's inner planes held, and lined up the two sides by the potentials at their atoms. The insulator's edges are medians over 6 cells of the glass alone, which PET-MAD quenched and r²SCAN relaxed. They are from PBE0 with 1/ε∞ of exact exchange, in one snapshot of PET-MAD's zero-point and 300 K vibrations. The channel's edges are HSE06's at r²SCAN's lattice, with the valence edge raised as spin–orbit coupling raises r²SCAN's. The code is our DFT code, but for the channel's lattice and spin–orbit shift and the glass's ε∞, which are VASP's.", "check_against_measurements": {"summary": "This method failed its check, against internal photoemission from one group on 12 channels and photoemission from seven groups on silicon. Between channels, a change in the insulator's conduction edge over the channel's valence edge was 0.68 eV off (root mean square), where 0.5 was allowed and predicting no change gives 0.70. A change of insulator was 0.69 eV off for electrons, against 0.64, and 0.87 for holes, against 0.92. Without silica, both were about twice as far off as predicting no change. Against internal photoemission, the conduction edges of insulators other than silica lay 0.5 eV too low on silicon, on average, and 0.5 eV too high on germanium. Barriers for holes were 0.7 eV too high on average, and Al₂O₃'s and HfO₂'s on silicon 0.9 to 2.3 eV too high. Nine of the alloy channels weren't compared, SiGe among them. The channel's gap, which the barrier for electrons subtracts, is unchecked, as are the density, the permittivity and the bonds.", "properties": {}}, "caveats": ["The potential feels no long-range field, and it sets where the ions near the interface end up, and so the interface's dipole. Melting eight pairs again in r²SCAN moved their mean barriers by up to 0.7 eV, and the standard errors leave that out.", "A stack has a gap if r²SCAN gives it over 0.3 eV at its one k-point. The others are averaged in, and the mean is unsound if they are the majority.", "By our own rule, a cell is partly crystallised if its cations' strongest Bragg peak is over half a perfect crystal's. Glassy ones have 0.15 to 0.4 of it, and some lie between.", "The hybrid's gaps of these glasses can miss those of real films by about 2 eV either way. Silica's is 9.9 eV against a measured 8.9 (Afanas'ev and Stesmans, 2000)."], "against_photoemission": "This very pair wasn't compared. In the check's Si₀.₆Hf₀.₄O₂ on Si, the insulator's conduction edge over the channel's valence edge is 0.28 eV above one group's measured value, and the barrier for holes is 1.22 eV above one group's measured value. In the check's SiO₂ on Si, the insulator's conduction edge over the channel's valence edge is 0.11 eV below the median of 3 series of measurements (whose values span 0.2 eV), and the barrier for holes is 1.13 eV above the median of 5 series of measurements (whose values span 0.5 eV). In the check's Ta₂O₅ on Si, the barrier for holes is 0.53 eV above one group's measured value. This design may miss by another amount.", "this_stack": {"electron_barrier_ev": 1.995, "hole_barrier_ev": 3.645, "r2scan_gap_at_one_k_point_ev": 0.034}, "mean_of_all_stacks": {"electron_barrier_ev": 0.954, "hole_barrier_ev": 4.686, "percent_with_a_gap": 60.0}, "partly_crystallised": false, "strongest_bragg_peak_of_the_cations": 0.262, "mean_atom_of_the_channel_faces": {"bonds_to_insulator_anions": 1.938, "bonds_to_insulator_cations": 0.0, "bonds_along_the_face": 0.125, "share_with_under_four_bonds": 0.0}, "largest_force_left_ev_angstrom": 0.121, "quench_ps": 13.8, "structure_from_learned_potential": {"lattice_angstrom": [[10.88, 0.0, 0.0], [0.0, 10.88, 0.0], [0.0, 0.0, 32.636]], "sites_fractional": [["Si", 0.9636, 0.9839, 0.4174], ["Si", 0.2714, 0.271, 0.4149], ["Si", 0.9956, 0.4906, 0.421], ["Si", 0.265, 0.7733, 0.4221], ["Si", 0.4701, 0.9822, 0.4176], ["Si", 0.7901, 0.28, 0.4176], ["Si", 0.4783, 0.4748, 0.4193], ["Si", 0.7704, 0.7711, 0.411], ["Si", 0.1276, 0.3807, 0.3759], ["Si", 0.3735, 0.1251, 0.3741], ["Si", 0.1233, 0.8803, 0.3796], ["Si", 0.3727, 0.6263, 0.3794], ["Si", 0.6281, 0.374, 0.3789], ["Si", 0.8755, 0.1305, 0.3733], ["Si", 0.6211, 0.882, 0.3755], ["Si", 0.8862, 0.6266, 0.3754], ["Si", 0.0055, 0.253, 0.3333], ["Si", 0.2459, 0.0004, 0.3342], ["Si", 0.0063, 0.7537, 0.3341], ["Si", 0.2514, 0.5048, 0.3343], ["Si", 0.5049, 0.2496, 0.3345], ["Si", 0.7473, 0.004, 0.3332], ["Si", 0.499, 0.7491, 0.3351], ["Si", 0.7516, 0.5014, 0.3353], ["Si", 0.125, 0.125, 0.2917], ["Si", 0.375, 0.375, 0.2917], ["Si", 0.125, 0.625, 0.2917], ["Si", 0.375, 0.875, 0.2917], ["Si", 0.625, 0.125, 0.2917], ["Si", 0.875, 0.375, 0.2917], ["Si", 0.625, 0.625, 0.2917], ["Si", 0.875, 0.875, 0.2917], ["Si", 0.0, 0.0, 0.25], ["Si", 0.25, 0.25, 0.25], ["Si", 0.0, 0.5, 0.25], ["Si", 0.25, 0.75, 0.25], ["Si", 0.5, 0.0, 0.25], ["Si", 0.75, 0.25, 0.25], ["Si", 0.5, 0.5, 0.25], ["Si", 0.75, 0.75, 0.25], ["Si", 0.125, 0.375, 0.2084], ["Si", 0.375, 0.125, 0.2084], ["Si", 0.125, 0.875, 0.2084], ["Si", 0.375, 0.625, 0.2084], ["Si", 0.625, 0.375, 0.2084], ["Si", 0.875, 0.125, 0.2084], ["Si", 0.625, 0.875, 0.2084], ["Si", 0.875, 0.625, 0.2084], ["Si", 0.0, 0.25, 0.1667], ["Si", 0.25, 0.0, 0.1667], ["Si", 0.0, 0.75, 0.1667], ["Si", 0.25, 0.5, 0.1667], ["Si", 0.5, 0.25, 0.1667], ["Si", 0.75, 0.0, 0.1667], ["Si", 0.5, 0.75, 0.1667], ["Si", 0.75, 0.5, 0.1667], ["Si", 0.125, 0.125, 0.125], ["Si", 0.375, 0.375, 0.125], ["Si", 0.125, 0.625, 0.125], ["Si", 0.375, 0.875, 0.125], ["Si", 0.625, 0.125, 0.125], ["Si", 0.875, 0.375, 0.125], ["Si", 0.625, 0.625, 0.125], ["Si", 0.875, 0.875, 0.125], ["Si", 0.0009, 0.0003, 0.0823], ["Si", 0.2496, 0.2494, 0.0839], ["Si", 0.9995, 0.5043, 0.0822], ["Si", 0.2479, 0.7461, 0.0825], ["Si", 0.5001, 0.0031, 0.0861], ["Si", 0.7551, 0.2477, 0.084], ["Si", 0.5006, 0.5055, 0.0826], ["Si", 0.7482, 0.7482, 0.0828], ["Si", 0.1343, 0.3821, 0.0426], ["Si", 0.3858, 0.1326, 0.0443], ["Si", 0.123, 0.8719, 0.0409], ["Si", 0.3764, 0.6291, 0.0384], ["Si", 0.6324, 0.3783, 0.0451], ["Si", 0.8822, 0.1291, 0.0399], ["Si", 0.6225, 0.8798, 0.0445], ["Si", 0.8688, 0.625, 0.0393], ["Si", 0.9958, 0.2778, 0.0004], ["Si", 0.2924, 0.9701, 0.0091], ["Si", 0.9919, 0.7491, 0.9971], ["Si", 0.2925, 0.4628, 0.9985], ["Si", 0.5193, 0.2585, 0.9996], ["Si", 0.7186, 0.0318, 0.0042], ["Si", 0.4558, 0.8092, 0.0049], ["Si", 0.7689, 0.4705, 0.9977], ["O", 0.2757, 0.5435, 0.7872], ["O", 0.5734, 0.2365, 0.6987], ["O", 0.1791, 0.4605, 0.6582], ["O", 0.5516, 0.782, 0.5075], ["Ta", 0.3756, 0.5691, 0.5631], ["O", 0.5103, 0.0572, 0.4588], ["Si", 0.3887, 0.0386, 0.6256], ["O", 0.246, 0.2767, 0.704], ["O", 0.0558, 0.9148, 0.6764], ["O", 0.6098, 0.8411, 0.8877], ["Si", 0.8587, 0.0888, 0.767], ["O", 0.8592, 0.6056, 0.6016], ["O", 0.0179, 0.6962, 0.5235], ["O", 0.5371, 0.5239, 0.4616], ["O", 0.1953, 0.5137, 0.8709], ["O", 0.9962, 0.0229, 0.9445], ["O", 0.4033, 0.7455, 0.5707], ["O", 0.7568, 0.477, 0.8714], ["O", 0.7976, 0.1682, 0.662], ["Si", 0.2796, 0.5689, 0.6615], ["O", 0.2349, 0.5798, 0.5267], ["O", 0.3859, 0.0573, 0.8355], ["O", 0.9831, 0.0556, 0.4618], ["O", 0.2611, 0.9577, 0.6178], ["O", 0.0801, 0.242, 0.9616], ["Ta", 0.2998, 0.9631, 0.7895], ["O", 0.2989, 0.1915, 0.9037], ["O", 0.8852, 0.3764, 0.9906], ["Si", 0.4897, 0.8625, 0.9143], ["O", 0.4994, 0.944, 0.6153], ["Ta", 0.1485, 0.8375, 0.6358], ["O", 0.0709, 0.4341, 0.7298], ["Si", 0.0522, 0.9016, 0.7266], ["O", 0.4368, 0.8636, 0.7743], ["O", 0.1577, 0.0669, 0.8084], ["Ta", 0.4497, 0.1386, 0.8799], ["O", 0.4543, 0.2167, 0.5202], ["O", 0.3825, 0.3942, 0.5709], ["O", 0.9856, 0.381, 0.843], ["O", 0.7563, 0.9945, 0.9578], ["O", 0.8078, 0.5992, 0.7434], ["Ta", 0.4268, 0.5136, 0.7544], ["O", 0.0201, 0.5783, 0.7944], ["O", 0.9743, 0.4985, 0.9115], ["O", 0.7035, 0.6113, 0.6692], ["O", 0.1838, 0.9667, 0.8929], ["O", 0.1377, 0.7342, 0.8962], ["Ta", 0.1567, 0.1416, 0.5063], ["O", 0.3648, 0.5698, 0.6219], ["Si", 0.4508, 0.0741, 0.5041], ["Si", 0.8945, 0.1566, 0.4883], ["Si", 0.9351, 0.0382, 0.5628], ["O", 0.3737, 0.8737, 0.432], ["O", 0.3738, 0.3712, 0.4309], ["Si", 0.2325, 0.8373, 0.8769], ["O", 0.2188, 0.7071, 0.6642], ["O", 0.7793, 0.2064, 0.4617], ["Ta", 0.0713, 0.2019, 0.8241], ["O", 0.8245, 0.2942, 0.9055], ["Si", 0.1267, 0.3566, 0.6901], ["O", 0.8865, 0.9015, 0.5706], ["O", 0.366, 0.8022, 0.8955], ["Ta", 0.9767, 0.5902, 0.738], ["O", 0.3891, 0.0882, 0.672], ["Ta", 0.4046, 0.2066, 0.7158], ["Si", 0.1261, 0.6357, 0.4957], ["O", 0.0495, 0.7645, 0.5995], ["O", 0.0218, 0.7553, 0.734], ["O", 0.2018, 0.7301, 0.4653], ["Si", 0.8907, 0.4131, 0.8798], ["O", 0.8036, 0.018, 0.8061], ["Ta", 0.8811, 0.7277, 0.5621], ["O", 0.2078, 0.2067, 0.4539], ["Si", 0.8796, 0.9383, 0.9359], ["Ta", 0.1449, 0.1087, 0.9253], ["Ta", 0.6279, 0.6382, 0.4963], ["O", 0.7007, 0.4907, 0.9539], ["Ta", 0.1484, 0.4818, 0.8178], ["O", 0.6063, 0.1274, 0.0046], ["O", 0.3985, 0.3606, 0.9942], ["O", 0.8685, 0.3573, 0.6166], ["O", 0.6218, 0.0755, 0.8615], ["O", 0.0059, 0.2447, 0.5023], ["O", 0.6516, 0.8256, 0.8091], ["O", 0.1873, 0.9239, 0.7452], ["O", 0.0617, 0.5372, 0.4636], ["O", 0.9506, 0.1237, 0.6033], ["O", 0.9059, 0.8119, 0.9622], ["O", 0.4973, 0.636, 0.7911], ["Si", 0.552, 0.7698, 0.778], ["O", 0.6934, 0.7817, 0.5776], ["O", 0.2421, 0.838, 0.8276], ["O", 0.3518, 0.558, 0.7047], ["O", 0.0707, 0.03, 0.5418], ["O", 0.6191, 0.7485, 0.7332], ["O", 0.3047, 0.0376, 0.5048], ["O", 0.4674, 0.011, 0.92], ["O", 0.5321, 0.559, 0.5409], ["O", 0.533, 0.9991, 0.5365], ["O", 0.7031, 0.6956, 0.4466], ["O", 0.5071, 0.7938, 0.9583], ["O", 0.9459, 0.1973, 0.7851], ["O", 0.7747, 0.3817, 0.6914], ["Si", 0.6767, 0.6189, 0.718], ["O", 0.8668, 0.874, 0.4296], ["Ta", 0.5433, 0.8502, 0.5667], ["O", 0.3791, 0.0969, 0.7563], ["O", 0.5786, 0.2835, 0.9533], ["O", 0.2486, 0.4993, 0.9521], ["O", 0.9447, 0.9912, 0.7419], ["O", 0.0791, 0.6498, 0.9741], ["Ta", 0.1239, 0.5797, 0.9215], ["Si", 0.9128, 0.2273, 0.6368], ["Si", 0.3693, 0.2539, 0.5592], ["O", 0.424, 0.3445, 0.7571], ["O", 0.8857, 0.3909, 0.4304], ["O", 0.2404, 0.0356, 0.9685], ["O", 0.7832, 0.6384, 0.522], ["O", 0.9588, 0.567, 0.6776], ["O", 0.7609, 0.1639, 0.7396], ["O", 0.5391, 0.2988, 0.8761], ["Si", 0.7233, 0.2408, 0.6984], ["O", 0.1941, 0.3166, 0.8096], ["O", 0.8388, 0.0948, 0.5293], ["O", 0.8468, 0.9198, 0.8879], ["O", 0.2243, 0.2431, 0.5453], ["Ta", 0.6656, 0.3666, 0.9101], ["O", 0.3902, 0.1594, 0.5966], ["Ta", 0.8302, 0.5027, 0.6488], ["Ta", 0.711, 0.9387, 0.8499], ["O", 0.0277, 0.2665, 0.6675], ["O", 0.0466, 0.17, 0.879], ["O", 0.5871, 0.5086, 0.7304]]}, "structure_after_r2scan": {"lattice_angstrom": [[10.88, 0.0, 0.0], [0.0, 10.88, 0.0], [0.0, 0.0, 32.636]], "sites_fractional": [["Si", 0.9602, 0.9831, 0.4155], ["Si", 0.2703, 0.2683, 0.4124], ["Si", 0.995, 0.4901, 0.4189], ["Si", 0.2616, 0.7735, 0.4206], ["Si", 0.4687, 0.9807, 0.4159], ["Si", 0.7886, 0.2806, 0.4155], ["Si", 0.4749, 0.4731, 0.4175], ["Si", 0.7682, 0.7688, 0.4098], ["Si", 0.1267, 0.3798, 0.3746], ["Si", 0.3746, 0.1243, 0.3724], ["Si", 0.1216, 0.8813, 0.3786], ["Si", 0.3701, 0.626, 0.3788], ["Si", 0.6265, 0.3746, 0.3778], ["Si", 0.8737, 0.1305, 0.3719], ["Si", 0.6196, 0.8804, 0.3747], ["Si", 0.8855, 0.6266, 0.3742], ["Si", 0.0047, 0.2524, 0.3326], ["Si", 0.246, 0.9998, 0.3335], ["Si", 0.0057, 0.7537, 0.3335], ["Si", 0.2511, 0.5043, 0.3336], ["Si", 0.5052, 0.25, 0.3336], ["Si", 0.7461, 0.0024, 0.3327], ["Si", 0.4974, 0.748, 0.3347], ["Si", 0.7515, 0.501, 0.3347], ["Si", 0.125, 0.125, 0.2917], ["Si", 0.375, 0.375, 0.2917], ["Si", 0.125, 0.625, 0.2917], ["Si", 0.375, 0.875, 0.2917], ["Si", 0.625, 0.125, 0.2917], ["Si", 0.875, 0.375, 0.2917], ["Si", 0.625, 0.625, 0.2917], ["Si", 0.875, 0.875, 0.2917], ["Si", 0.0, 0.0, 0.25], ["Si", 0.25, 0.25, 0.25], ["Si", 0.0, 0.5, 0.25], ["Si", 0.25, 0.75, 0.25], ["Si", 0.5, 0.0, 0.25], ["Si", 0.75, 0.25, 0.25], ["Si", 0.5, 0.5, 0.25], ["Si", 0.75, 0.75, 0.25], ["Si", 0.125, 0.375, 0.2084], ["Si", 0.375, 0.125, 0.2084], ["Si", 0.125, 0.875, 0.2084], ["Si", 0.375, 0.625, 0.2084], ["Si", 0.625, 0.375, 0.2084], ["Si", 0.875, 0.125, 0.2084], ["Si", 0.625, 0.875, 0.2084], ["Si", 0.875, 0.625, 0.2084], ["Si", 0.0, 0.25, 0.1667], ["Si", 0.25, 0.0, 0.1667], ["Si", 0.0, 0.75, 0.1667], ["Si", 0.25, 0.5, 0.1667], ["Si", 0.5, 0.25, 0.1667], ["Si", 0.75, 0.0, 0.1667], ["Si", 0.5, 0.75, 0.1667], ["Si", 0.75, 0.5, 0.1667], ["Si", 0.125, 0.125, 0.125], ["Si", 0.375, 0.375, 0.125], ["Si", 0.125, 0.625, 0.125], ["Si", 0.375, 0.875, 0.125], ["Si", 0.625, 0.125, 0.125], ["Si", 0.875, 0.375, 0.125], ["Si", 0.625, 0.625, 0.125], ["Si", 0.875, 0.875, 0.125], ["Si", 0.0014, 0.9977, 0.0821], ["Si", 0.2495, 0.2502, 0.0837], ["Si", 0.9995, 0.5023, 0.082], ["Si", 0.2474, 0.7434, 0.0822], ["Si", 0.5031, 0.0014, 0.0859], ["Si", 0.7561, 0.2453, 0.0838], ["Si", 0.5004, 0.5036, 0.0823], ["Si", 0.749, 0.7464, 0.0825], ["Si", 0.1311, 0.3782, 0.0418], ["Si", 0.3813, 0.1266, 0.0453], ["Si", 0.1207, 0.8673, 0.0402], ["Si", 0.3753, 0.6246, 0.0379], ["Si", 0.6299, 0.373, 0.0453], ["Si", 0.8804, 0.1244, 0.0396], ["Si", 0.6216, 0.8753, 0.0439], ["Si", 0.8656, 0.6186, 0.0389], ["Si", 0.9938, 0.2708, 0.9997], ["Si", 0.2904, 0.9646, 0.009], ["Si", 0.9885, 0.742, 0.997], ["Si", 0.2899, 0.4574, 0.9981], ["Si", 0.5167, 0.2539, 0.9985], ["Si", 0.7161, 0.0277, 0.0033], ["Si", 0.4531, 0.8049, 0.0055], ["Si", 0.7668, 0.4617, 0.9968], ["O", 0.2655, 0.533, 0.7846], ["O", 0.567, 0.2225, 0.6971], ["O", 0.1715, 0.4505, 0.6556], ["O", 0.551, 0.7783, 0.5052], ["Ta", 0.3717, 0.5645, 0.5612], ["O", 0.5096, 0.0556, 0.4569], ["Si", 0.3786, 0.0316, 0.6229], ["O", 0.2396, 0.2677, 0.7017], ["O", 0.0515, 0.9084, 0.6761], ["O", 0.603, 0.8279, 0.8874], ["Si", 0.8513, 0.0759, 0.7664], ["O", 0.853, 0.5972, 0.5996], ["O", 0.0161, 0.6921, 0.5221], ["O", 0.5337, 0.522, 0.4597], ["O", 0.189, 0.505, 0.8692], ["O", 0.995, 0.011, 0.9429], ["O", 0.4, 0.7414, 0.5678], ["O", 0.7531, 0.4681, 0.8704], ["O", 0.7898, 0.158, 0.6593], ["Si", 0.2708, 0.5602, 0.6598], ["O", 0.2335, 0.5763, 0.5239], ["O", 0.3839, 0.0456, 0.8338], ["O", 0.9789, 0.0543, 0.46], ["O", 0.2526, 0.9486, 0.6154], ["O", 0.0775, 0.2314, 0.9609], ["Ta", 0.2947, 0.9501, 0.7893], ["O", 0.2948, 0.1808, 0.9009], ["O", 0.8827, 0.3681, 0.9886], ["Si", 0.4834, 0.8531, 0.9142], ["O", 0.4914, 0.9393, 0.6128], ["Ta", 0.14, 0.8305, 0.635], ["O", 0.0629, 0.4232, 0.7276], ["Si", 0.0459, 0.8893, 0.7262], ["O", 0.4321, 0.8512, 0.7736], ["O", 0.1546, 0.0574, 0.8072], ["Ta", 0.4472, 0.1283, 0.8785], ["O", 0.4543, 0.2132, 0.5185], ["O", 0.3823, 0.3893, 0.5696], ["O", 0.9787, 0.3714, 0.8418], ["O", 0.7544, 0.9921, 0.9567], ["O", 0.7982, 0.5842, 0.7417], ["Ta", 0.4178, 0.5016, 0.7527], ["O", 0.0105, 0.5669, 0.7927], ["O", 0.9704, 0.4867, 0.9109], ["O", 0.6964, 0.603, 0.6674], ["O", 0.1786, 0.9571, 0.891], ["O", 0.1314, 0.7233, 0.8946], ["Ta", 0.1549, 0.139, 0.5033], ["O", 0.3555, 0.5657, 0.6199], ["Si", 0.4497, 0.0711, 0.5023], ["Si", 0.8931, 0.158, 0.4865], ["Si", 0.932, 0.0348, 0.5601], ["O", 0.3709, 0.8737, 0.4299], ["O", 0.3713, 0.3687, 0.4291], ["Si", 0.2267, 0.8265, 0.8765], ["O", 0.2088, 0.6978, 0.6624], ["O", 0.7782, 0.2077, 0.4597], ["Ta", 0.0663, 0.1906, 0.8236], ["O", 0.8188, 0.2839, 0.9045], ["Si", 0.12, 0.3471, 0.6881], ["O", 0.8819, 0.8973, 0.5652], ["O", 0.3605, 0.7922, 0.8949], ["Ta", 0.9673, 0.5778, 0.7365], ["O", 0.3788, 0.0821, 0.669], ["Ta", 0.3971, 0.1955, 0.7143], ["Si", 0.1242, 0.634, 0.4939], ["O", 0.0369, 0.7609, 0.5991], ["O", 0.0109, 0.7434, 0.7315], ["O", 0.1965, 0.7316, 0.4636], ["Si", 0.8862, 0.4028, 0.8793], ["O", 0.7932, 0.002, 0.8041], ["Ta", 0.8775, 0.7213, 0.5607], ["O", 0.2044, 0.1981, 0.4498], ["Si", 0.8756, 0.9289, 0.9357], ["Ta", 0.1433, 0.0981, 0.9248], ["Ta", 0.6262, 0.6335, 0.4949], ["O", 0.6969, 0.4806, 0.9531], ["Ta", 0.1399, 0.4718, 0.8166], ["O", 0.6035, 0.1238, 0.0031], ["O", 0.3942, 0.3521, 0.9933], ["O", 0.8637, 0.3481, 0.6144], ["O", 0.6189, 0.0606, 0.8609], ["O", 0.0059, 0.2455, 0.499], ["O", 0.6463, 0.808, 0.8091], ["O", 0.181, 0.9076, 0.7452], ["O", 0.0616, 0.5357, 0.4613], ["O", 0.9464, 0.1151, 0.6017], ["O", 0.8988, 0.8041, 0.9627], ["O", 0.4906, 0.6213, 0.7896], ["Si", 0.5462, 0.7558, 0.7777], ["O", 0.6893, 0.7764, 0.576], ["O", 0.2369, 0.8259, 0.827], ["O", 0.3434, 0.5468, 0.7026], ["O", 0.0676, 0.029, 0.5388], ["O", 0.6119, 0.7365, 0.7324], ["O", 0.3035, 0.0357, 0.5026], ["O", 0.4628, 0.0019, 0.9188], ["O", 0.5291, 0.5554, 0.5393], ["O", 0.5313, 0.9943, 0.5343], ["O", 0.7029, 0.691, 0.4451], ["O", 0.5003, 0.7877, 0.9585], ["O", 0.9373, 0.1832, 0.7859], ["O", 0.7653, 0.3702, 0.6889], ["Si", 0.6681, 0.6073, 0.7162], ["O", 0.864, 0.8732, 0.4275], ["Ta", 0.5398, 0.846, 0.5648], ["O", 0.3691, 0.0827, 0.7535], ["O", 0.5706, 0.2747, 0.9512], ["O", 0.2465, 0.4912, 0.951], ["O", 0.9396, 0.9801, 0.7414], ["O", 0.0751, 0.6446, 0.9725], ["Ta", 0.1196, 0.5699, 0.9211], ["Si", 0.9061, 0.2185, 0.6351], ["Si", 0.3657, 0.2502, 0.5568], ["O", 0.4173, 0.3326, 0.7556], ["O", 0.8837, 0.3921, 0.4277], ["O", 0.2438, 0.0256, 0.9665], ["O", 0.7826, 0.6326, 0.5203], ["O", 0.9503, 0.5548, 0.6757], ["O", 0.758, 0.1519, 0.7374], ["O", 0.5372, 0.2874, 0.8738], ["Si", 0.7168, 0.2288, 0.6966], ["O", 0.1851, 0.3072, 0.8069], ["O", 0.837, 0.0977, 0.5275], ["O", 0.8427, 0.9058, 0.8877], ["O", 0.2227, 0.2451, 0.5406], ["Ta", 0.661, 0.3586, 0.9087], ["O", 0.3792, 0.151, 0.5931], ["Ta", 0.8217, 0.493, 0.6467], ["Ta", 0.7063, 0.9228, 0.8498], ["O", 0.0212, 0.2557, 0.6658], ["O", 0.0445, 0.1616, 0.8785], ["O", 0.5757, 0.4976, 0.7267]]}, "definitions": "The barrier for holes is the channel's valence edge less the insulator's, and that for electrons is the insulator's conduction edge less the channel's. By our own rule, the glass's valence edge passes over one filled level for every 20 anions, which in oxides usually puts it 0.2 to 0.7 eV under the highest, and with nitrogen can put it further. Its conduction edge passes over up to as many empty levels that are spread over fewer than ten atoms.", "run_times": ["r²SCAN and HSE06 on the channel's crystal in our DFT code (8 atoms): 26 s on 16 vCPUs (Intel Xeon).", "melt, quench and vibrations of the glass with PET-MAD, 6 runs (104 atoms): 1,718 to 2,191 s each on 4 vCPUs (AMD EPYC).", "r²SCAN relaxation of the glass in our DFT code, 6 runs (104 atoms): 182 to 539 s each on 16 vCPUs (AMD EPYC, Intel Xeon).", "levels of the glass in our DFT code, once with HSE06 and twice with dielectric-dependent PBE0, 6 runs (104 atoms): 229 to 577 s each on 16 vCPUs (AMD EPYC, Intel Xeon).", "melt and quench of the insulator on the channel with PET-MAD, 10 runs (221 atoms): 618 to 1,160 s each on 16 vCPUs (AMD EPYC, Intel Xeon).", "r²SCAN relaxation of the stack in our DFT code, 10 runs (221 atoms): 90 to 298 s each on 16 vCPUs (AMD EPYC, Intel Xeon)."]}